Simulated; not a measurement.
{"formula": "YAlC", "space_group": "Cmcm", "property": "plasma frequency and Fermi velocity", "method": {"name": "r²SCAN+rVV10", "program": "The DFT code and BoltzTraP2 26.3.1", "known_error": "In our tests on 28 metals, its plasma frequencies missed the measured ones by 13% in the median and were mostly too high, most of all in the magnets Fe and FeSn, at 1.7 and 2.6 times the measured."}, "notes": ["BoltzTraP2 interpolated the bands from 2423 irreducible k-points. The sums over the Fermi surface are at 300 K, without spin–orbit coupling. The plasma frequency is Drude's, unscreened. All electrons are taken to have one mean free path λ, which isn't calculated. Correlations that make electrons heavier are left out."], "caution": "Some of these results are doubtful; see the notes after them.", "values": {"plasma_frequency_eV": 2.78, "rms_fermi_velocity_1e5_m_per_s": 6.32, "resistivity_times_mean_free_path_1e-16_ohm_m2": 42.0, "lowest_plasma_frequency_eV": 2.35, "highest_plasma_frequency_eV": 3.36, "resistivity_times_mean_free_path_along_best_axis_1e-16_ohm_m2": 30.3, "resistivity_times_mean_free_path_along_worst_axis_1e-16_ohm_m2": 54.8}, "structure": {"cell": {"a": 3.4, "b": 11.404, "c": 5.035}, "sites": [["Y", "4c", 0, 0.1723, 0.25], ["Al", "4c", 0, 0.4293, 0.25], ["C", "4c", 0, 0.8277, 0.25]], "relaxed_in": "r²SCAN+rVV10", "starting_structure": "a calculated one from the Materials Cloud three-dimensional crystals database, as copied in the data set Massive Atomic Diversity"}, "ground_state": {"method": "r²SCAN+rVV10", "program": "dft", "energy_above_hull_meV_per_atom": 4, "magnetic_order": "none"}, "notes_on_the_results": {"notes": ["The plasma frequency is 3.36 eV along c, 2.52 along b and 2.35 along a, with a root mean square of 2.78.", "The resistivity times λ is 30.3 × 10⁻¹⁶ Ω m² along c, 49.6 along b and 54.8 along a, with a harmonic mean of 42.0.", "These figures aren't quite converged: between the two densest k-meshes that were used, the lowest, the middle and the highest plasma frequency differ by 0.12, 0.02 and 0.01 eV, and their root mean square by 2%."]}, "run_times": {"this_property": ["r²SCAN+rVV10 single point with band energies (6 atoms, 480 k-points, bands at 136 k-points): 7 s on 4 vCPUs (AMD EPYC).", "r²SCAN+rVV10 single point with band energies, 6 runs (6 atoms, 480 k-points): from 6 s (bands at 320 k-points) to 24 s (bands at 2,423 k-points) on 16 vCPUs, summing to 76 s.", "BoltzTraP2, band interpolation and Boltzmann transport, 4 runs (6 atoms, 3 bands): from 4 s (136 irreducible k-points) to 27 s (2,423 irreducible k-points) on 4 vCPUs (AMD EPYC), summing to 40 s.", "Together these used 23 vCPU-minutes."]}}